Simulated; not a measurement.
{"formula": "Zr3Fe2Co", "space_group": "P4/mmm", "property": "magnetocrystalline anisotropy and orbital moments", "method": {"name": "r²SCAN with spin–orbit coupling, in the projected form, by second variation, summed by tetrahedra", "program": "dft", "known_error": "On 20 ferromagnetic metals in our tests, given their measured structures and orders, it had the measured easy direction for 16 and the anisotropy constant within a factor of two for 10, but another order can reverse its sign. r²SCAN has no unique form for spins that can tilt. On 60 random magnets with small cells, in the DFT code but with smearing, older PAW data and coarser k-meshes, the spin–orbit part in its multicollinear form, which we trust less, differed from the projected form's by a median of 21%, and had the other sign for 6. In the projected form, second variation came within 10% of self-consistent runs for 56 of the 58 of those that had both."}, "notes": ["The anisotropy is for 0 K, and includes the dipolar energy. We haven't tested the orbital moments against measurements.", "An element's sites are numbered as they come in the structure.", "The remaining notes are on the crystal's structure and ground state.", "r²SCAN puts the magnetic metals Cr, Fe and Co too low in energy beside many of their compounds, so one that has been made can seem unstable, most of all where that element is among its competing phases.", "r²SCAN can give a metal moments that are too large, or that the real one lacks, and can choose the wrong order."], "values": {"anisotropy_constant_MJ_per_m3": -0.3, "anisotropy_energy_meV_per_magnetic_atom": -0.061, "easy_plane_at_right_angles_to": "c", "direction_is_clear_of_the_k_point_error": true, "field_that_turns_it_out_of_the_plane_T": 3.3, "spin_magnetisation_T": 0.23, "orbital_moments_μB": {"spins along c": {"Zr1": -0.021, "Zr2": -0.018, "Fe": 0.038, "Co": 0.053}, "spins along a": {"Zr1": -0.021, "Zr2": -0.018, "Fe": 0.04, "Co": 0.053}}}, "structure": {"cell": {"a": 3.201, "c": 9.637}, "sites": [["Zr", "1a", 0, 0, 0], ["Zr", "2g", 0, 0, 0.3312], ["Fe", "2h", 0.5, 0.5, 0.1684], ["Co", "1d", 0.5, 0.5, 0.5]], "relaxed_in": "r²SCAN", "starting_structure": "a guess, made by putting other elements into a known structure and scaling its cell"}, "ground_state": {"method": "r²SCAN", "program": "dft", "energy_above_hull_meV_per_atom": 80, "magnetic_order": "ferrimagnetic"}, "notes_on_the_results": {"notes": ["Spin–orbit coupling is added to the collinear state by second variation. In r²SCAN the spin moments within atomic spheres are Zr1 −0.52, Zr2 −0.42, Fe 1.65, Co 1.40 μB. The magnetic atoms are taken to be those of Fe and Co.", "The spins lie in the plane at right angles to c. Along c they cost 0.061 meV per magnetic atom more, so K = −0.297 MJ/m³, to within about 0.042 from the k-points and how they are summed.", "In meV per magnetic atom, the energy along a less that along c is made of −0.062 from spin–orbit coupling in second variation with smearing, +0.001 from removing the smearing and +0.000 from the dipolar fields between the atoms (without a sample's shape). Half the change in each element's spin–orbit energy is Zr −0.013, Fe −0.052, Co +0.003. That splits what two elements cause together equally between them, and would add up to the first part if second order were exact.", "Orbital moments are means over a site's atoms, projected on orthogonalised (Löwdin) atomic orbitals, in second variation, and positive where parallel to the atom's spin.", "As a magnet it has no easy axis, and so no magnetic hardness.", "The dipolar part is summed over the spin density of the run without spin–orbit coupling. It leaves out each atom's field on itself, taking an atom to be all the points that lie nearest to it.", "In its projected form, r²SCAN sees the spin density only along the direction that is being tested, so a tilt of the spins away from that direction has no exchange field.", "The finest k-mesh has 3,456 points. The directions' energies are summed on it by tetrahedra, which have no smearing but converge more slowly with the k-mesh. The density, the spin and orbital moments and the elements' shares have a Gaussian smearing of 0.1 eV. The PAW data and the cutoff, of 561 eV, are the defaults of the DFT code."]}, "run_times": {"this_property": ["r²SCAN single point (6 atoms, 432 k-points, spin-polarised): 34 s on 4 vCPUs (Intel Xeon).", "NumPy and SciPy, dipolar sum over the spin density: 4 s on 4 vCPUs (Intel Xeon).", "r²SCAN single point with force-theorem magnetic anisotropy, continued from the converged state (6 atoms, 432 k-points, 3,456-point k-mesh for the non-self-consistent bands, spin-polarised): 4.7 min on 4 vCPUs (Intel Xeon).", "Together these used 21 vCPU-minutes."]}}